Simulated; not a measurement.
{"formula": "Ra2PbF6", "space_group": "Immm", "property": "refractive index and optical absorption", "method": {"name": "r²SCAN by independent particles, moved to HSE06's gap, without excitons, local fields, phonons or spin–orbit coupling", "program": "our DFT code", "known_error": "In our tests on 54 crystals with direct gaps over 1.2 eV, it missed the refractive index measured below the gap by 3% on average, while Abbe numbers were about a quarter too high, and absorption near the edge was often only half the measured."}, "notes": ["If p, d or f levels of Pb form a band edge, spin–orbit coupling mixes them, which can shrink the spread between polarisations.", "The onsets share the error of HSE06's gap. In our tests on ten halides of Tl or Pb, HSE06 without spin–orbit coupling missed the measured gap by 0.3 eV on average, either way.", "In our tests on five halides of Tl or Pb, HSE06's gap with the coupling was 0.4 to 1.0 eV narrower than the measured one.", "Coordinates of k are in the reciprocal axes of the conventional cell.", "The remaining notes are on the crystal's structure and ground state.", "Nearly all the compounds of Ra from which the hull is built are copies of like elements' compounds, so a missing competing phase is likelier than usual.", "Without spin–orbit coupling, the gap in r²SCAN of a halide of Tl or Pb is typically about 10% too narrow.", "With spin–orbit coupling a gap in r²SCAN is usually too narrow, so it needn't be nearer the real one than the gap without."], "caution": "Some of these results are doubtful; see the notes after them.", "structure": {"cell": {"a": 4.418, "b": 6.243, "c": 13.159}, "sites": [["Ra", "4i", 0, 0, 0.3358], ["Pb", "2a", 0, 0, 0], ["F", "4h", 0, 0.2696, 0.5], ["F", "8l", 0, 0.2406, 0.159]], "relaxed_in": "r²SCAN", "starting_structure": "a guess, made by putting other elements into another crystal's structure, with its cell estimated from like compounds, by learned potentials and a fit to DFT's volumes"}, "values": {"refractive_index_at_long_wavelengths": 1.62, "electronic_permittivity": 2.61, "refractive_index_at_589_nm": 1.63, "birefringence_at_long_wavelengths": 0.001, "birefringence_at_589_nm": 0.001, "abbe_number": 56, "onset_of_direct_absorption_at_1_per_μm_eV": 6.66, "onset_above_band_gap_eV": 0.45, "onset_of_direct_absorption_at_10_per_μm_eV": 6.91, "direct_absorption_at_589_nm_per_μm": 0, "efficiency_of_an_ideal_solar_cell_0.5_μm_thick_by_direct_absorption_percent": 0.0}, "ground_state": {"method": "r²SCAN", "program": "our DFT code", "energy_above_hull_meV_per_atom": 13, "magnetic_order": "none"}, "repeats": [{"of": "an absorption spectrum", "report": ["Optical spectrum by independent particles, in VASP with r²SCAN, on the structure that r²SCAN relaxed in our DFT code, without excitons, local fields, phonons or spin–orbit coupling. It takes from our DFT code what the highest bands add to ε₁. VASP's own direct gap at our DFT code's k-point is 5.66 eV, against 5.65 in our DFT code. VASP's spectrum is moved to the first run's gaps in HSE06, which weren't repeated here.", "It gives: Kane energy of the transition across the least direct gap, 1.72 eV; photon energy at which absorption reaches 1 per μm, 6.67 eV; height of the onset of absorption above the band gap, 0.47 eV; absorption coefficient at 589 nm, 0.00 per μm; spread of the onset of absorption between polarisations, 0.24 eV; refractive index at 589 nm, 1.62; birefringence at 589 nm, 0.001; electronic permittivity by independent particles, 2.59; Abbe number, 55.2; long-wave birefringence by independent particles, 0.002; limiting solar efficiency of a film 500 nm thick, 0.0%."]}], "notes_on_the_results": {"notes": ["Every transition is moved up by 1.00 eV, which makes the least direct gap 6.66 eV, as in HSE06. The band gap in HSE06 is 6.21 eV, and without phonons nothing is absorbed between the two.", "The transition across r²SCAN's least direct gap, at the zone-boundary point k = (0, 0.5, 0.5), is allowed: its Kane energy 2|p|²/m is 1.73 eV, as a mean over polarisations (0.00 along a, 4.9 along b and 0.29 along c).", "Some polarisation reaches 1 per μm at 6.66 eV, and at 6.89 eV all of them do, a spread of 0.23 eV. By axis, it is first reached at 6.89 eV along a, 6.66 eV along b and 6.85 eV along c.", "Up to 14 eV, the mean ε₂, smoothed by 0.1 eV, has peaks of 1.6 at 7.1 eV, 2.3 at 7.9 eV, 2.6 at 8.4 eV and 2.8 at 12.9 eV.", "Spin–orbit coupling, which is left out, narrows the least direct gap by 0.44 eV, and may move the onsets by as much."]}, "run_times": {"this_property": ["Our DFT code, HSE06 single point with band energies (9 atoms, 36 k-points, bands at 4 k-points): 15 s on 16 vCPUs (Intel Xeon).", "Our DFT code, r²SCAN single point with independent-particle optics, 2 runs (9 atoms, 120 k-points): 18 s (1 k-point for the optics, 34 empty bands) and 4.3 min (49 empty bands, k·p interpolation between the k-points) on 4 vCPUs (Intel Xeon).", "Together these used 23 vCPU-minutes."]}}